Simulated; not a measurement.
{"step": "AlCl3* → AlCl2* + Cl*", "covered_by": "Ti*, 25 in the cell, or 17.9 a nm²", "face": "Al₃Ti(110)", "about": "Part of a network of reactions for the thermal atomic layer deposition of Al3Ti on itself. The slab was cut from the crystal at rev-vdW-DF2's lattice (a = 3.833, c = 8.610 Å), and is 8.1 Å thick, with its lowest 57% of atoms held and Al outermost. In rev-vdW-DF2 it had the lowest surface energy of 23 endings of 9 low-index faces that aren't polar, each in its smallest cell, at chemical potentials midway between those of the film's equilibria with its two neighbouring solids. In rev-vdW-DF2's tests of this slab with Cl, CO and an adatom, a finer k-mesh than the energies' moved an energy of adsorption by up to 0.03 eV (1.9%), a wider cell (where the site was the same) by 0.007 eV (0.5%), and more held layers by 0.07 eV (4.5%), where the percentages are of those energies' mean size.", "method": "Plane-wave PAW DFT in our DFT code. rev-vdW-DF2 made the structures and vibrations, from starts that learned potentials proposed, and r²SCAN+rVV10, optB88-vdW and RPBE are single points on those structures. optB88-vdW is close kin to rev-vdW-DF2, so their agreement shows little. RPBE has no dispersion, so it binds large fragments too weakly, to the slab and to each other. A star marks what is adsorbed. Energies are electronic, with no zero-point energy unless they say so. PET-MAD ran with D3 dispersion. The slab is Al66Ti18, with its lowest 48 atoms held, in a cell of 1.40 nm² by 30 Å, with a dipole correction. Its k-mesh is 2×2 shifted for structures and 3×3 shifted for energies, which are extrapolated from a Gaussian smearing of 0.2 eV. Each energy had a search for lower electronic states. rev-vdW-DF2's also tested for a magnet, and the other methods have spin only where it found one. But r²SCAN+rVV10, which favours magnets, was tried with spin on this layer in any case. In a bond or a structure the slab's atoms are marked (s) and the layer's (l), and z is from the slab's highest atom under the layer alone. Atoms count as bonded within 1.22 times the sum of their covalent radii plus 0.1 Å, and hollows of different stacking aren't told apart. Wavenumbers are with the slab held still, so by the reduced mass the stretch of a bond to one of its atoms is too low, by up to about half where that atom is much the lighter. The layer is held still too, so the stretch of a heavy atom's bond to one of its light atoms can be several times too low. The layer serves as the surface. Its atoms stay near their places in the lowest arrangement found in which all touch the slab, and none of the slab's moves by over about 1.8 Å. Each energy is taken against that layer alone. Whatever the equation names is added to the whole layer. Whether such a layer would form, or last at a process's temperature, isn't tested here. Each reactant and product is at its lowest found, in a cell of its own with the whole layer.", "the_layer_alone_in_rev-vdW-DF2": {"copies_by_their_bonds": {"Ti to 1 Al": 11, "Ti to 4 Al and 1 Ti": 6, "Ti to 5 Al": 6, "Ti to 2 Al": 2}, "contacts_of_bonding_length_between_copies": {"Ti–Ti": 77}, "it_rebuilds_the_face": "It moves atoms of the slab by up to about 1.1 Å."}, "search": "The learned potential PET-MAD began 18 scans and 40 guesses with the bonds half made, and refined the lowest. DFT tried 2 of its lowest paths, and a lower one may exist. Moves between sites are taken to be faster than the step.", "known_errors": ["Against 15 barriers of small molecules on Ru, Rh, Ir and NiAl, derived from measurements (three are those of functionals that match molecular beams, one of them RPBE), the mean absolute error was 0.41 eV (46% of the mean size) in rev-vdW-DF2, 0.50 (55%) in r²SCAN+rVV10, 0.35 (39%) in optB88-vdW and 0.16 (18%) in RPBE. On average rev-vdW-DF2 put the 7 from the gas 0.56 eV (77%) too low, the 5 splittings on the surface 0.29 eV (31%) too low and the 3 recombinations 0.28 eV (22%) too high. In rev-vdW-DF2, 29 differences between them of over 0.2 eV (0.87 on average) were 58% off, and 86% had the right sign. So rev-vdW-DF2 missed our pass mark (0.2 eV and 25%, with differences under 50% off and 85% right in sign). RPBE met it. Trends between faces are barely tested. No measured case had a halogen, a precursor or a large ligand, or was on Mo or a silicide.", "In all 26 whole reactions that were checked against tabulated enthalpies (of metal halides, carbonyls and RuO₄), all four methods put the way from the gaseous precursor to the film too far uphill, by a mean 1.6 to 1.9 eV a molecule (47% to 57% of the mean size). Their spread doesn't show this error, and how it's shared among the steps is unknown.", "That check is of clean faces. Among spectators only two values were checked, water's binding among O on Ru and CO's barrier to burning among O on Rh (with 0.44 of a layer, against the measured 0.5), and the mean absolute error was 0.18 eV (20% of the mean size) in rev-vdW-DF2, 0.33 (37%) in r²SCAN+rVV10, 0.18 (21%) in optB88-vdW and 0.27 (30%) in RPBE. These are too few for a pass.", "A lower arrangement may exist. A fragment that is no step's reactant has seldom had such a start.", "Of 161 random states and tops on covered faces, a search twice as long from another seed found one lower by over 0.1 eV for 29 (18%), by 1.12 eV at most, and only a higher one for 25. It found one for 1 of the 2 that had none.", "In 14 random cases with no spin in the narrower cells, VASP's r²SCAN+rVV10 gave the saddles' heights over their two ends within 0.008 eV of this program's on average (1.0% of their mean size), and 0.04 eV at worst."], "outcome": "The top is a saddle that was converged on DFT's forces, with a negative curvature along its mode. DFT relaxations from its two sides gave the structures before and after it. Those could stop at 0.05 eV/Å, so either may be a shelf and no true minimum.", "top_above_the_reactants_eV": {"covered": {"rev-vdW-DF2": 0.08, "r²SCAN+rVV10": 0.13, "optB88-vdW": 0.08, "RPBE": 0.1, "range": "0.05 eV, of values near zero (0.05 eV without RPBE)"}, "clean": {"rev-vdW-DF2": 0.24, "r²SCAN+rVV10": 0.29, "optB88-vdW": 0.26, "RPBE": 0.25}}, "top_above_the_free_molecule_eV": {"covered": {"rev-vdW-DF2": -3.3, "r²SCAN+rVV10": -3.51, "optB88-vdW": -3.36, "RPBE": -2.47, "range": "1.04 eV, 33% of their mean size (0.21 eV without RPBE)", "signs": "agree"}, "clean": {"rev-vdW-DF2": -1.82, "r²SCAN+rVV10": -1.86, "optB88-vdW": -1.79, "RPBE": -0.97}}, "rise_of_the_top_from_the_clean_face_eV": {"rev-vdW-DF2": -1.48, "r²SCAN+rVV10": -1.65, "optB88-vdW": -1.57, "RPBE": -1.5, "range": "0.17 eV, 11% of their mean size (0.17 eV without RPBE)", "signs": "agree"}, "rates": {"about": "By transition-state theory, at kT/h over the highest in free energy of the top and the two sides, with no tunnelling, diffusion or count of equivalent paths. Where two fragments meet, a constant is per site, and is to be multiplied by both coverages. The adsorbate's atoms vibrate harmonically on a rigid slab, with imaginary modes and those under 50 cm⁻¹ raised to that, which understates the entropy of what is loosely bound. They leave out the layer's own vibrations and the entropy of its arrangements. The products apart have no energy here, so no rise to them is counted.", "°C": [200, 300, 400], "forward": {"rev-vdW-DF2_zero_point_change_to_the_top_eV": -0.01, "rev-vdW-DF2_prefactor_over_the_top_at_300_°C_per_s": "4.2e+12", "log10_rate_constant_per_s": {"rev-vdW-DF2": [11.9, 12.1, 12.2], "r²SCAN+rVV10": [11.3, 11.6, 11.7], "optB88-vdW": [11.9, 12.0, 12.1], "RPBE": [11.7, 11.9, 12.0], "range": [0.6, 0.5, 0.5], "range_without_RPBE": [0.6, 0.5, 0.5]}}, "from_the_gas": {"about": "Of an ideal gas that is trapped at every collision, and then either leaves or takes this step, on 15 sites a nm².", "collisions_per_site_and_s_at_10_Pa": [7000.0, 6400.0, 5900.0], "log10_chance_per_collision": {"rev-vdW-DF2": [0.0, 0.0, 0.0], "r²SCAN+rVV10": [0.0, 0.0, 0.0], "optB88-vdW": [0.0, 0.0, 0.0], "RPBE": [0.0, 0.0, 0.0], "range": [0.0, 0.0, 0.0], "range_without_RPBE": [0.0, 0.0, 0.0]}}}, "in_rev-vdW-DF2": {"apart": {"AlCl3*": "Al to 3 Ti; Cl to 2 Ti; Cl to 1 Ti (×2)"}, "along_the_path": {"before": {"eV_against_the_top_on_the_structures_mesh": -0.06, "parting_Al1–Cl2_Å": 2.36, "bonded": "Al to 3 Ti; Cl to 2 Ti; Cl to 1 Ti (×2)"}, "top": {"eV_against_the_top_on_the_structures_mesh": 0.0, "parting_Al1–Cl2_Å": 2.83, "bonded": "Al to 3 Ti; Cl to 2 Ti; Cl to 1 Ti (×2)"}, "after": {"eV_against_the_top_on_the_structures_mesh": -0.14, "parting_Al1–Cl2_Å": 3.3, "bonded": "Al to 3 Ti; Cl to 2 Ti; Cl to 1 Ti (×2)"}}, "at_the_top": {"bonds_to_the_slab_Å": {"Al1–Ti(l)": [2.69, 2.71, 2.71], "Cl2–Ti(l)": [2.41, 2.58], "Cl3–Ti(l)": [2.72], "Cl4–Ti(l)": [2.75]}, "own_bonds_Å": {"Al1–Cl2": 2.83, "Al1–Cl3": 2.22, "Al1–Cl4": 2.21}, "bader_charge_e": "not given, as its basins were doubtful", "work_function_eV": {"the_layer_alone": 3.64, "with_it": 3.97}, "wavenumbers_cm-1": "17i 50 53 65 85 101 108 115 197 239 374 432", "structure_Å": "Al1 0.00 0.00 4.39; Cl2 -2.79 -0.09 3.92; Cl3 0.93 1.84 5.21; Cl4 0.78 -1.89 5.25; Ti(l) 1.26 1.48 2.54; Ti(l) -1.14 -0.04 1.93; Ti(l) 1.22 -1.58 2.56; Ti(l) -4.04 -0.17 1.86"}}, "doubts": ["Some of these results are doubtful; see the notes after them."], "notes_on_the_results": {"doubts": ["AlCl3* moves distant atoms of the slab or the layer by up to 0.85 Å, so its energy may include a change of the face itself.", "AlCl3* has a moment in r²SCAN+rVV10 that differs from rev-vdW-DF2's by over 2 μB, so that energy may include the slab's own magnetism.", "AlCl3* had the program's warning on its electronic state: changed order, unconfirmed state.", "In rev-vdW-DF2 4 of 5 starts of AlCl3* didn't stay as they were. The lowest of those became AlCl* + 2 Cl*, 2.67 eV below the given state, which may be short-lived.", "On PET-MAD 96 of 112 starts of AlCl3* broke up, so it may split as it lands. Its state is only the lowest that stayed whole.", "The top moves distant atoms of the slab or the layer by up to 0.85 Å, so its energy may include a change of the face itself.", "The top had the program's warning on its electronic state: changed order, unconfirmed state.", "The layer alone had the program's warning on its electronic state: changed order."]}, "run_times": ["a search for a fragment's layers with the learned potential PET-MAD (114 atoms): 2,484 s on 16 vCPUs (AMD EPYC).", "anneals by molecular dynamics, and relaxations with a learned potential, and not DFT (109 atoms): 107 s on one shared H100.", "relaxations with a learned potential, and not DFT (109 atoms): 1 s on one shared H100.", "rev-vdW-DF2 relaxation of a slab in our DFT code, 3 runs (109 atoms): 246 to 333 s each on 16 vCPUs (AMD EPYC, Intel Xeon).", "rev-vdW-DF2 single point on a slab in our DFT code, with a search for lower electronic states, 3 runs (109 atoms): 84 to 785 s each on 16 vCPUs (AMD EPYC, Intel Xeon).", "a search for a fragment's poses with the learned potential PET-MAD (113 atoms): 1,963 s on 16 vCPUs (Intel Xeon).", "a search for a step's saddles with the learned potential PET-MAD (113 atoms): 1,509 s on 16 vCPUs (Intel Xeon).", "rev-vdW-DF2 search for a saddle and its ends in our DFT code, with the learned potential PET-MAD choosing the steps (113 atoms): 5,581 s on 16 vCPUs (Intel Xeon).", "r²SCAN+rVV10 single point on a slab in our DFT code, with a search for lower electronic states, 2 runs (109 to 113 atoms): 562 to 819 s each on 16 vCPUs (Intel Xeon).", "optB88-vdW single point on a slab in our DFT code, with a search for lower electronic states, 2 runs (109 to 113 atoms): 114 to 258 s each on 16 vCPUs (AMD EPYC, Intel Xeon).", "RPBE single point on a slab in our DFT code, with a search for lower electronic states, 2 runs (109 to 113 atoms): 66 to 85 s each on 16 vCPUs (AMD EPYC, Intel Xeon).", "r²SCAN+rVV10 single point on a slab in our DFT code, with a search for lower electronic states, 2 runs (109 to 113 atoms): 2,375 to 4,752 s each on 32 vCPUs (AMD EPYC, Intel Xeon).", "rev-vdW-DF2 single point on a slab in our DFT code, with a search for lower electronic states (113 atoms): 596 s on 32 vCPUs (Intel Xeon).", "rev-vdW-DF2 force constants of an adsorbate by finite differences in our DFT code (113 atoms): 1,325 s on 16 vCPUs (Intel Xeon)."]}